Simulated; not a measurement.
{"formula": "Ca2IrGa2", "space_group": "C2/c", "property": "optical response and colour of a metal", "method": {"name": "r²SCAN", "program": "dft", "known_error": "In our tests on 21 metals, its reflectance near 633 nm missed the measured one by 4 percentage points in the median, but by 19 to 28 in copper, TiN and AuAl₂, and in an earlier test by 38 in VN."}, "notes": ["The spectrum is that of independent particles, without local fields or spin–orbit coupling. The free electrons' damping isn't calculated, but taken as 0.1 eV. The transitions between bands are smeared by 0.1 eV, and their lifetimes, which would smooth peaks and dips, are left out.", "A reflectance is a flat surface's at normal incidence, and the colour is that of its mirror reflection in daylight. They and ε are means over polarisations. The film is free-standing and has that mean ε, and the sunlight is AM1.5G. The sphere is far smaller than the wavelength, and a value for a range is a mean over photon energy.", "The lowest plasmon is taken as the first energy at which ε₁ rises through zero with an ε₂ under 2, or under 5 if that zero is sharp. The strongest peak of energy loss can lie far higher. Over 8 eV ε₁ often grazes zero, so the plasmon can be many eV wide, and another zero could have counted. Its energy hasn't been tested against measurement."], "structure": {"cell": {"a": 9.664, "b": 5.641, "c": 8.1, "beta": 101.28}, "sites": [["Ca", "8f", 0.1523, 0.1094, 0.1637], ["Ir", "4e", 0, 0.61, 0.25], ["Ga", "8f", 0.122, 0.3829, 0.5019]], "relaxed_in": "r²SCAN", "starting_structure": "a calculated one from the Alexandria database"}, "values": {"unscreened_plasma_energy_of_free_electrons_eV": 3.18, "least_unscreened_plasma_energy_over_polarisations_eV": 2.74, "polarisation_of_plasmon_and_onset": "in the direction in which the crystal conducts best", "lowest_plasmon_eV": 13.53, "interband_onset_eV": null, "reflectance_percent": {"450 nm": 43, "550 nm": 47, "633 nm": 53, "650 nm": 54}, "permittivity_at_633_nm": {"ε1": -5.1, "ε2": 12}, "interband_ε2": {"0.5 eV": 80, "0.75 eV": 45, "1 eV": 28, "1.25 eV": 20, "1.5 eV": 15, "2 eV": 11, "3 eV": 7.8, "5 eV": 6.2}, "plasmonic_quality_−ε1/ε2_at_633_nm": 0.43, "colour_CIELAB": {"L*": 75, "a*": 2, "b*": 5, "C*": 5}, "sunlight_absorbed_by_an_opaque_piece_percent": 43, "daylight_through_a_10_nm_film_percent": 41, "width_of_hyperbolic_range_eV": 0.0, "absorption_of_a_small_sphere_in_water_um2_per_um3": {"400 to 700 nm": 25, "700 to 1350 nm": 8.3}, "mean_interband_ε2_from_800_to_2500_nm": 33}, "ground_state": {"method": "r²SCAN", "program": "dft", "energy_above_hull_meV_per_atom": 53, "magnetic_order": "none"}, "notes_on_the_results": {"notes": ["The free electrons' plasma energy is 3.18 eV (3.7 nearly perpendicular to the ab plane, 3.0 along b and 2.7 at 5° from a). The plasmon is given for light polarised in the direction in which the crystal conducts best. That polarisation's ε₁ first rises through zero at 3.95 eV, but with an ε₂ of 5.3 that is too damped to count as a plasmon. The lowest zero that is sharp, or has little loss, is the plasmon at 13.53 eV.", "For light polarised in the direction in which the crystal conducts best, the ε₂ of the transitions between bands is already over 1 at 0.3 eV, the lowest energy that is looked at, so no onset is given. A clear window, in which it stays under 1 just above the plasmon, is looked for only where the plasmon lies under 5 eV.", "At 633 nm, by axis, ε is −11 + 15i at 7° from c, −3.5 + 13i nearly perpendicular to the bc plane and −0.50 + 7.2i along b. Depending on the polarisation, the reflectance runs from 38 to 66%, a contrast of 28 points.", "The absorption of a small sphere of it in water has no strong, clear peak between 0.5 and 5 eV, but rises to 66 μm² per μm³ by 5 eV. The sphere's plasmon needs ε₁ near −3.5 and a small ε₂.", "From 4.02 eV to 6.96 eV, ε₁ is negative for one polarisation and positive for another, and that is the widest of several such stretches. But to count as hyperbolic it has to be larger in size than ε₂ in both, and no such range is 0.05 eV wide. Within that stretch it comes nearest at 4.96 eV, where ε is −1.8 + 5.4i at 13° from a and 1.7 + 5.7i along b."]}, "run_times": {"this_property": ["r²SCAN single point with independent-particle optics (10 atoms, 300 k-points, 150-point k-mesh for the optics, 156 bands, k·p interpolation between the k-points): 57 s on 16 vCPUs (AMD EPYC)."]}}